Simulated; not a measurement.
{"formula": "RuSi", "space_group": "P2_13", "property": "band gap under pressure", "method": {"name": "r²SCAN, from cells of slightly less and more volume with the shape and atoms relaxed, at 0 K", "program": "dft", "known_error": "In our tests of r²SCAN on nine mostly stiff crystals without moments, the gap's dE/d ln V was on average 1.0 eV from the measured one and its dE/dP 7 meV per GPa, though a soft crystal's error per GPa can be many times that."}, "notes": ["The remaining notes are on the crystal's structure and ground state.", "In an intermetallic compound, boride, carbide or silicide of a transition metal, the gap in r²SCAN can be too wide as well as too narrow."], "caution": "Some of these results are doubtful; see the notes after them.", "values": {"gap_slope_with_pressure_meV_per_GPa": 2.0, "gap_slope_with_log_volume_eV": -0.45, "least_direct_gap_slope_with_log_volume_eV": -0.31, "hydrostatic_bulk_modulus_GPa": 222}, "structure": {"cell": {"a": 4.705}, "sites": [["Ru", "4a", 0.1205, 0.1205, 0.1205], ["Si", "4a", 0.4123, 0.4123, 0.4123]], "relaxed_in": "r²SCAN", "starting_structure": "a calculated one from the Materials Project"}, "ground_state": {"method": "r²SCAN", "program": "dft", "energy_above_hull_meV_per_atom": 0, "band_gap_eV": 0.3, "magnetic_order": "none"}, "notes_on_the_results": {"notes": ["With 1% less and more volume (steps of 0.01 in ln V), and the shape and atoms relaxed, the pressure changes by +2.29 and −2.16 GPa, which is a bulk modulus of 222 GPa.", "The r²SCAN gap changes by +4 meV when squeezed and by −5 meV when stretched, so dE/d ln V is −0.45 eV and dE/dP is 2.0 meV per GPa.", "The least direct gap changes by +2 meV when squeezed and by −4 meV when stretched, so its dE/d ln V is −0.31 eV and its dE/dP is 1.4 meV per GPa.", "A slope of under 1 eV in the volume is within the method's error, so even its sign is unsure."]}, "run_times": {"this_property": ["r²SCAN relaxation in a fixed cell, 3 runs (8 atoms, 432 k-points, 3 steps): 24 to 32 s each on 4 vCPUs, summing to 84 s.", "r²SCAN single point with band energies, 3 runs (8 atoms, 250 k-points, bands at 73 k-points): 16 to 18 s each on 4 vCPUs, summing to 52 s.", "Together these used 9.1 vCPU-minutes."]}}